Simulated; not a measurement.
{"series": "HfO2 with n Lu on cation sites and n Nb on cation sites, in a cell of 32 formula units, stress-free", "what_changes": "the number n", "about": "These values are gathered from the members' own records, and the series may have further members that aren't given here. A pair of members is compared in the methods that have both. The methods disagree on it if two put it in opposite orders, each by more than any stated margin, and it's otherwise too close to tell if one is within that margin. Signs are counted likewise. A percentage is null where the mean size is within the margin. Agreement between methods doesn't show that they're right.", "quantities": [{"quantity": "the monoclinic (P2₁/c) phase's energy over the polar phase's, in meV per formula unit", "methods_and_checks": ["DFT, from structures that the learned potential PET-MAD proposed. Each semilocal functional has its own relaxations, and any other method is a single point on those of r²SCAN+rVV10. The nearest checks against measurements follow, for r²SCAN+rVV10. The tetragonal phase's energy over the monoclinic's at 0 K, against the heats of that change in hot HfO2 and ZrO2: 28% too high on 2 values (mark 30%); the change is 98% off. This missed our marks. Whether the dopants with which one lab found a high remanent polarisation (Y, La, Sr, Ba, Nd, Sm and Er) favour polar over monoclinic HfO2, at 6.25%, more than those with a low one (Al, Ga, In, Mg, Co and Ni): 42 of 42 pairs go the right way. This met our marks. The order within either group wasn't tested. Which way HfO2's phases move with more Y, Sr, Ba, Mg or Ce, against experiment: 5 of 6 go the right way. This met our marks. The wrong one is Mg's."], "members": [{"member": "n = 0 (Hf32O64)", "r²SCAN+rVV10": -44.2, "r²SCAN": -61.7, "PBEsol": -60.8, "LDA": -49.6, "HSE06": -69.3, "RPA@r²SCAN": -45.1}, {"member": "n = 1 (Hf30LuNbO64)", "r²SCAN+rVV10": -42.1, "r²SCAN": -59.2, "PBEsol": -58.8, "LDA": -47.9, "HSE06": -66.6}, {"member": "n = 2 (Hf28Lu2Nb2O64)", "r²SCAN+rVV10": -39.2, "r²SCAN": -56.2, "PBEsol": -56.0, "LDA": -45.2, "HSE06": -63.5}, {"member": "n = 4 (Hf24Lu4Nb4O64)", "r²SCAN+rVV10": -30.3, "r²SCAN": -46.7, "PBEsol": -47.8, "LDA": -37.4, "HSE06": -53.7}], "agreement": {"margin": 2.0, "all methods": {"on_each_member's_sign": {"agree": 4, "disagree": 0}, "on_each_pair's_order": {"agree": 5, "disagree": 0, "too_close_to_tell": 1}}, "r²SCAN against r²SCAN+rVV10": {"on_each_member's_sign": {"agree": 4, "disagree": 0}, "on_each_pair's_order": {"agree": 6, "disagree": 0}, "mean_difference": -17.0, "mean_absolute_difference_as_percent_of_the_mean_size": 43.6, "mean_absolute_difference_in_changes_between_members_as_percent_of_their_mean_size": 7.6}, "PBEsol against r²SCAN+rVV10": {"on_each_member's_sign": {"agree": 4, "disagree": 0}, "on_each_pair's_order": {"agree": 5, "disagree": 0, "too_close_to_tell": 1}, "mean_difference": -16.9, "mean_absolute_difference_as_percent_of_the_mean_size": 43.4, "mean_absolute_difference_in_changes_between_members_as_percent_of_their_mean_size": 6.3}, "LDA against r²SCAN+rVV10": {"on_each_member's_sign": {"agree": 4, "disagree": 0}, "on_each_pair's_order": {"agree": 5, "disagree": 0, "too_close_to_tell": 1}, "mean_difference": -6.07, "mean_absolute_difference_as_percent_of_the_mean_size": 15.6, "mean_absolute_difference_in_changes_between_members_as_percent_of_their_mean_size": 11.9}, "HSE06 against r²SCAN+rVV10": {"on_each_member's_sign": {"agree": 4, "disagree": 0}, "on_each_pair's_order": {"agree": 6, "disagree": 0}, "mean_difference": -24.3, "mean_absolute_difference_as_percent_of_the_mean_size": 62.5, "mean_absolute_difference_in_changes_between_members_as_percent_of_their_mean_size": 11.9}}}, {"quantity": "the tetragonal (P4₂/nmc) phase's energy over the polar phase's, in meV per formula unit", "methods_and_checks": ["DFT, from structures that the learned potential PET-MAD proposed. Each semilocal functional has its own relaxations, and any other method is a single point on those of r²SCAN+rVV10. The nearest checks against measurements follow, for r²SCAN+rVV10. The tetragonal phase's energy over the monoclinic's at 0 K, against the heats of that change in hot HfO2 and ZrO2: 28% too high on 2 values (mark 30%); the change is 98% off. This missed our marks. Whether the dopants with which one lab found a high remanent polarisation (Y, La, Sr, Ba, Nd, Sm and Er) favour polar over monoclinic HfO2, at 6.25%, more than those with a low one (Al, Ga, In, Mg, Co and Ni): 42 of 42 pairs go the right way. This met our marks. The order within either group wasn't tested. Which way HfO2's phases move with more Y, Sr, Ba, Mg or Ce, against experiment: 5 of 6 go the right way. This met our marks. The wrong one is Mg's."], "members": [{"member": "n = 0 (Hf32O64)", "r²SCAN+rVV10": 81.3, "r²SCAN": 82.7, "PBEsol": 75.3, "LDA": 68.3, "HSE06": 77.2, "RPA@r²SCAN": 74.4}, {"member": "n = 1 (Hf30LuNbO64)", "r²SCAN+rVV10": 71.4, "r²SCAN": 72.2, "PBEsol": 66.7, "LDA": 60.9, "HSE06": 66.1}, {"member": "n = 2 (Hf28Lu2Nb2O64)", "r²SCAN+rVV10": 59.5, "r²SCAN": 57.9, "PBEsol": 55.9, "LDA": 51.9, "HSE06": 51.2}, {"member": "n = 4 (Hf24Lu4Nb4O64)", "r²SCAN+rVV10": 26.7, "r²SCAN": 26.0, "PBEsol": 26.5, "LDA": 25.5, "HSE06": 16.8}], "agreement": {"margin": 2.0, "all methods": {"on_each_member's_sign": {"agree": 4, "disagree": 0}, "on_each_pair's_order": {"agree": 6, "disagree": 0}}, "r²SCAN against r²SCAN+rVV10": {"on_each_member's_sign": {"agree": 4, "disagree": 0}, "on_each_pair's_order": {"agree": 6, "disagree": 0}, "mean_difference": -0.025, "mean_absolute_difference_as_percent_of_the_mean_size": 1.9, "mean_absolute_difference_in_changes_between_members_as_percent_of_their_mean_size": 6.0}, "PBEsol against r²SCAN+rVV10": {"on_each_member's_sign": {"agree": 4, "disagree": 0}, "on_each_pair's_order": {"agree": 6, "disagree": 0}, "mean_difference": -3.63, "mean_absolute_difference_as_percent_of_the_mean_size": 6.1, "mean_absolute_difference_in_changes_between_members_as_percent_of_their_mean_size": 10.5}, "LDA against r²SCAN+rVV10": {"on_each_member's_sign": {"agree": 4, "disagree": 0}, "on_each_pair's_order": {"agree": 6, "disagree": 0}, "mean_difference": -8.08, "mean_absolute_difference_as_percent_of_the_mean_size": 13.5, "mean_absolute_difference_in_changes_between_members_as_percent_of_their_mean_size": 21.8}, "HSE06 against r²SCAN+rVV10": {"on_each_member's_sign": {"agree": 4, "disagree": 0}, "on_each_pair's_order": {"agree": 6, "disagree": 0}, "mean_difference": -6.9, "mean_absolute_difference_as_percent_of_the_mean_size": 11.6, "mean_absolute_difference_in_changes_between_members_as_percent_of_their_mean_size": 11.6}}}, {"quantity": "the polar phase's gap, in eV", "methods_and_checks": ["DFT, from structures that the learned potential PET-MAD proposed. Each semilocal functional has its own relaxations, and any other method is a single point on those of r²SCAN+rVV10. The gap counts a defect's level. The nearest checks against measurements follow. The HSE06 gap, against a film of Hf0.5Zr0.5O2: 6% too high on 1 value (mark 10%). This met our marks."], "members": [{"member": "n = 0 (Hf32O64)", "r²SCAN+rVV10": 4.98, "r²SCAN": 4.98, "PBEsol": 4.38, "LDA": 4.37, "HSE06": 6.14, "G₀W₀@r²SCAN": 6.47}, {"member": "n = 1 (Hf30LuNbO64)", "r²SCAN+rVV10": 3.5, "r²SCAN": 3.52, "PBEsol": 3.11, "LDA": 3.11, "HSE06": 4.63}, {"member": "n = 2 (Hf28Lu2Nb2O64)", "r²SCAN+rVV10": 3.53, "r²SCAN": 3.54, "PBEsol": 3.13, "LDA": 3.14, "HSE06": 4.67}, {"member": "n = 4 (Hf24Lu4Nb4O64)", "r²SCAN+rVV10": 3.34, "r²SCAN": 3.38, "PBEsol": 2.97, "LDA": 2.94, "HSE06": 4.51}], "agreement": {"margin": 0.03, "all methods": {"on_each_member's_sign": {"agree": 4, "disagree": 0}, "on_each_pair's_order": {"agree": 5, "disagree": 0, "too_close_to_tell": 1}}, "r²SCAN against r²SCAN+rVV10": {"on_each_member's_sign": {"agree": 4, "disagree": 0}, "on_each_pair's_order": {"agree": 5, "disagree": 0, "too_close_to_tell": 1}, "mean_difference": 0.0175, "mean_absolute_difference_as_percent_of_the_mean_size": 0.5, "mean_absolute_difference_in_changes_between_members_as_percent_of_their_mean_size": 2.6}, "PBEsol against r²SCAN+rVV10": {"on_each_member's_sign": {"agree": 4, "disagree": 0}, "on_each_pair's_order": {"agree": 5, "disagree": 0, "too_close_to_tell": 1}, "mean_difference": -0.44, "mean_absolute_difference_as_percent_of_the_mean_size": 11.5, "mean_absolute_difference_in_changes_between_members_as_percent_of_their_mean_size": 14.1}, "LDA against r²SCAN+rVV10": {"on_each_member's_sign": {"agree": 4, "disagree": 0}, "on_each_pair's_order": {"agree": 5, "disagree": 0, "too_close_to_tell": 1}, "mean_difference": -0.448, "mean_absolute_difference_as_percent_of_the_mean_size": 11.7, "mean_absolute_difference_in_changes_between_members_as_percent_of_their_mean_size": 13.5}, "HSE06 against r²SCAN+rVV10": {"on_each_member's_sign": {"agree": 4, "disagree": 0}, "on_each_pair's_order": {"agree": 5, "disagree": 0, "too_close_to_tell": 1}, "mean_difference": 1.15, "mean_absolute_difference_as_percent_of_the_mean_size": 30.0, "mean_absolute_difference_in_changes_between_members_as_percent_of_their_mean_size": 2.8}}}, {"quantity": "the barrier to uniform reversal by the tetragonal structure, in meV per formula unit", "methods_and_checks": ["DFT, from structures that the learned potential PET-MAD proposed. Each semilocal functional has its own relaxations, and any other method is a single point on those of r²SCAN+rVV10. A barrier is its top over the starting state, so it leaves out the larger climb from any lower structure on the way. Barriers have no measured values. The nearest checks against measurements follow, for r²SCAN+rVV10. The steepest slope of a uniform reversal's energy against its polarisation, on the route where it's least, against the coercive fields along c of (111) HfO2 films with Ce, Y or Zr: 7.7 times as large on 5 values (mark 50%). This missed our marks. Films switch by nuclei and moving walls."], "members": [{"member": "n = 0 (Hf32O64)", "r²SCAN+rVV10": 85.6, "r²SCAN": 84.6, "PBEsol": 79.8, "LDA": 78.9, "HSE06": 80.2, "RPA@r²SCAN": 83.9}, {"member": "n = 1 (Hf30LuNbO64)", "r²SCAN+rVV10": 77.6, "r²SCAN": 76.1, "PBEsol": 72.8, "LDA": 72.9, "HSE06": 70.9}, {"member": "n = 2 (Hf28Lu2Nb2O64)", "r²SCAN+rVV10": 72.1, "r²SCAN": 69.3, "PBEsol": 68.3, "LDA": 66.7, "HSE06": 63.3}, {"member": "n = 4 (Hf24Lu4Nb4O64)", "r²SCAN+rVV10": 61.0, "r²SCAN": 57.4, "PBEsol": 58.6, "LDA": 61.1, "HSE06": 52.0}], "agreement": {"margin": 2.0, "all methods": {"on_each_member's_sign": {"agree": 4, "disagree": 0}, "on_each_pair's_order": {"agree": 6, "disagree": 0}}, "r²SCAN against r²SCAN+rVV10": {"on_each_member's_sign": {"agree": 4, "disagree": 0}, "on_each_pair's_order": {"agree": 6, "disagree": 0}, "mean_difference": -2.22, "mean_absolute_difference_as_percent_of_the_mean_size": 3.0, "mean_absolute_difference_in_changes_between_members_as_percent_of_their_mean_size": 11.5}, "PBEsol against r²SCAN+rVV10": {"on_each_member's_sign": {"agree": 4, "disagree": 0}, "on_each_pair's_order": {"agree": 6, "disagree": 0}, "mean_difference": -4.2, "mean_absolute_difference_as_percent_of_the_mean_size": 5.7, "mean_absolute_difference_in_changes_between_members_as_percent_of_their_mean_size": 14.1}, "LDA against r²SCAN+rVV10": {"on_each_member's_sign": {"agree": 4, "disagree": 0}, "on_each_pair's_order": {"agree": 6, "disagree": 0}, "mean_difference": -4.17, "mean_absolute_difference_as_percent_of_the_mean_size": 5.7, "mean_absolute_difference_in_changes_between_members_as_percent_of_their_mean_size": 26.6}, "HSE06 against r²SCAN+rVV10": {"on_each_member's_sign": {"agree": 4, "disagree": 0}, "on_each_pair's_order": {"agree": 6, "disagree": 0}, "mean_difference": -7.47, "mean_absolute_difference_as_percent_of_the_mean_size": 10.1, "mean_absolute_difference_in_changes_between_members_as_percent_of_their_mean_size": 16.3}}}, {"quantity": "the barrier to uniform reversal across the cation planes, in meV per formula unit", "methods_and_checks": ["DFT, from structures that the learned potential PET-MAD proposed. Each semilocal functional has its own relaxations, and any other method is a single point on those of r²SCAN+rVV10. A barrier is its top over the starting state, so it leaves out the larger climb from any lower structure on the way. Barriers have no measured values. The nearest checks against measurements follow, for r²SCAN+rVV10. The steepest slope of a uniform reversal's energy against its polarisation, on the route where it's least, against the coercive fields along c of (111) HfO2 films with Ce, Y or Zr: 7.7 times as large on 5 values (mark 50%). This missed our marks. Films switch by nuclei and moving walls."], "members": [{"member": "n = 0 (Hf32O64)", "r²SCAN+rVV10": 167.7, "r²SCAN": 182.0, "PBEsol": 170.5, "LDA": 166.2, "HSE06": 200.1, "RPA@r²SCAN": 180.2}, {"member": "n = 1 (Hf30LuNbO64)", "r²SCAN+rVV10": 163.8, "r²SCAN": 177.5, "PBEsol": 164.0, "LDA": 159.1, "HSE06": 194.2}, {"member": "n = 2 (Hf28Lu2Nb2O64)", "r²SCAN+rVV10": 158.6, "r²SCAN": 171.8, "PBEsol": 160.8, "LDA": 158.1, "HSE06": 188.3}, {"member": "n = 4 (Hf24Lu4Nb4O64)", "r²SCAN+rVV10": 148.4, "r²SCAN": 160.0, "PBEsol": 150.3, "LDA": 149.6, "HSE06": 174.9}], "agreement": {"margin": 2.0, "all methods": {"on_each_member's_sign": {"agree": 4, "disagree": 0}, "on_each_pair's_order": {"agree": 5, "disagree": 0, "too_close_to_tell": 1}}, "r²SCAN against r²SCAN+rVV10": {"on_each_member's_sign": {"agree": 4, "disagree": 0}, "on_each_pair's_order": {"agree": 6, "disagree": 0}, "mean_difference": 13.2, "mean_absolute_difference_as_percent_of_the_mean_size": 8.3, "mean_absolute_difference_in_changes_between_members_as_percent_of_their_mean_size": 13.6}, "PBEsol against r²SCAN+rVV10": {"on_each_member's_sign": {"agree": 4, "disagree": 0}, "on_each_pair's_order": {"agree": 6, "disagree": 0}, "mean_difference": 1.78, "mean_absolute_difference_as_percent_of_the_mean_size": 1.1, "mean_absolute_difference_in_changes_between_members_as_percent_of_their_mean_size": 12.8}, "LDA against r²SCAN+rVV10": {"on_each_member's_sign": {"agree": 4, "disagree": 0}, "on_each_pair's_order": {"agree": 5, "disagree": 0, "too_close_to_tell": 1}, "mean_difference": -1.38, "mean_absolute_difference_as_percent_of_the_mean_size": 1.2, "mean_absolute_difference_in_changes_between_members_as_percent_of_their_mean_size": 29.6}, "HSE06 against r²SCAN+rVV10": {"on_each_member's_sign": {"agree": 4, "disagree": 0}, "on_each_pair's_order": {"agree": 6, "disagree": 0}, "mean_difference": 29.8, "mean_absolute_difference_as_percent_of_the_mean_size": 18.6, "mean_absolute_difference_in_changes_between_members_as_percent_of_their_mean_size": 29.2}}}, {"quantity": "the barrier on the lowest free path found, in meV per formula unit", "methods_and_checks": ["DFT, from structures that the learned potential PET-MAD proposed. Each semilocal functional has its own relaxations, and any other method is a single point on those of r²SCAN+rVV10. A barrier is its top over the starting state, so it leaves out the larger climb from any lower structure on the way. On a free path the rows of atoms needn't reverse in step, so its barrier depends on the cell's size. The main method is r²SCAN+rVV10. The other methods have only the saddle that is highest in the main one. Barriers have no measured values. The nearest checks against measurements follow, for r²SCAN+rVV10. The steepest slope of a uniform reversal's energy against its polarisation, on the route where it's least, against the coercive fields along c of (111) HfO2 films with Ce, Y or Zr: 7.7 times as large on 5 values (mark 50%). This missed our marks. Films switch by nuclei and moving walls."], "members": [{"member": "n = 0 (Hf32O64)", "r²SCAN+rVV10": 60.9, "r²SCAN": 65.4, "PBEsol": 60.0, "LDA": 59.7}, {"member": "n = 1 (Hf30LuNbO64)", "r²SCAN+rVV10": 58.9, "r²SCAN": 63.1, "PBEsol": 58.0, "LDA": 58.0}, {"member": "n = 2 (Hf28Lu2Nb2O64)", "r²SCAN+rVV10": 57.6, "r²SCAN": 61.9, "PBEsol": 56.3, "LDA": 55.9}, {"member": "n = 4 (Hf24Lu4Nb4O64)", "r²SCAN+rVV10": 48.7, "r²SCAN": 44.5, "PBEsol": 46.8, "LDA": 49.6}]}, {"quantity": "the polarisation that reverses by the tetragonal structure, in μC/cm²", "methods_and_checks": ["DFT, from structures that the learned potential PET-MAD proposed. Each semilocal functional has its own relaxations, and any other method is a single point on those of r²SCAN+rVV10. The nearest checks against measurements follow, for r²SCAN+rVV10. The polarisation by the tetragonal route, against spontaneous ones inferred from Y-doped HfO2 films: 12% off on 3 values (mark 20%). This met our marks. That polarisation, against √3 times the remanent one of (111) HfO2 films with Ce, Y or Zr: 2.1 times as large on 5 values (mark 20%); the changes are 46% off; 2 of 2 go the right way. This missed our marks. A remanent value counts only the part of a film that is polar and switches."], "members": [{"member": "n = 0 (Hf32O64)", "r²SCAN+rVV10": 53.9, "r²SCAN": 52.2, "PBEsol": 54.4, "LDA": 56.9}, {"member": "n = 1 (Hf30LuNbO64)", "r²SCAN+rVV10": 53.9, "r²SCAN": 52.0, "PBEsol": 54.4, "LDA": 56.9}, {"member": "n = 2 (Hf28Lu2Nb2O64)", "r²SCAN+rVV10": 54.1, "r²SCAN": 52.1, "PBEsol": 54.6, "LDA": 57.1}, {"member": "n = 4 (Hf24Lu4Nb4O64)", "r²SCAN+rVV10": 54.6, "r²SCAN": 52.2, "PBEsol": 54.9, "LDA": 57.6}], "agreement": {"margin": 0.3, "all methods": {"on_each_member's_sign": {"agree": 4, "disagree": 0}, "on_each_pair's_order": {"agree": 0, "disagree": 0, "too_close_to_tell": 6}}, "r²SCAN against r²SCAN+rVV10": {"on_each_member's_sign": {"agree": 4, "disagree": 0}, "on_each_pair's_order": {"agree": 0, "disagree": 0, "too_close_to_tell": 6}, "mean_difference": -2.0, "mean_absolute_difference_as_percent_of_the_mean_size": 3.7, "mean_absolute_difference_in_changes_between_members_as_percent_of_their_mean_size": 95.7}, "PBEsol against r²SCAN+rVV10": {"on_each_member's_sign": {"agree": 4, "disagree": 0}, "on_each_pair's_order": {"agree": 2, "disagree": 0, "too_close_to_tell": 4}, "mean_difference": 0.45, "mean_absolute_difference_as_percent_of_the_mean_size": 0.8, "mean_absolute_difference_in_changes_between_members_as_percent_of_their_mean_size": 26.1}, "LDA against r²SCAN+rVV10": {"on_each_member's_sign": {"agree": 4, "disagree": 0}, "on_each_pair's_order": {"agree": 3, "disagree": 0, "too_close_to_tell": 3}, "mean_difference": 3.0, "mean_absolute_difference_as_percent_of_the_mean_size": 5.5, "mean_absolute_difference_in_changes_between_members_as_percent_of_their_mean_size": 0.0}}}, {"quantity": "the polarisation that reverses across the cation planes, in μC/cm²", "methods_and_checks": ["DFT, from structures that the learned potential PET-MAD proposed. Each semilocal functional has its own relaxations, and any other method is a single point on those of r²SCAN+rVV10. The nearest checks against measurements follow, for r²SCAN+rVV10. The polarisation by the tetragonal route, against spontaneous ones inferred from Y-doped HfO2 films: 12% off on 3 values (mark 20%). This met our marks. That polarisation, against √3 times the remanent one of (111) HfO2 films with Ce, Y or Zr: 2.1 times as large on 5 values (mark 20%); the changes are 46% off; 2 of 2 go the right way. This missed our marks. A remanent value counts only the part of a film that is polar and switches."], "members": [{"member": "n = 0 (Hf32O64)", "r²SCAN+rVV10": 68.2, "r²SCAN": 69.3, "PBEsol": 67.7, "LDA": 67.4}, {"member": "n = 1 (Hf30LuNbO64)", "r²SCAN+rVV10": 68.1, "r²SCAN": 69.3, "PBEsol": 67.7, "LDA": 67.2}, {"member": "n = 2 (Hf28Lu2Nb2O64)", "r²SCAN+rVV10": 67.7, "r²SCAN": 69.0, "PBEsol": 67.4, "LDA": 67.0}, {"member": "n = 4 (Hf24Lu4Nb4O64)", "r²SCAN+rVV10": 67.1, "r²SCAN": 68.8, "PBEsol": 67.0, "LDA": 66.5}], "agreement": {"margin": 0.3, "all methods": {"on_each_member's_sign": {"agree": 4, "disagree": 0}, "on_each_pair's_order": {"agree": 2, "disagree": 0, "too_close_to_tell": 4}}, "r²SCAN against r²SCAN+rVV10": {"on_each_member's_sign": {"agree": 4, "disagree": 0}, "on_each_pair's_order": {"agree": 2, "disagree": 0, "too_close_to_tell": 4}, "mean_difference": 1.32, "mean_absolute_difference_as_percent_of_the_mean_size": 2.0, "mean_absolute_difference_in_changes_between_members_as_percent_of_their_mean_size": 51.4}, "PBEsol against r²SCAN+rVV10": {"on_each_member's_sign": {"agree": 4, "disagree": 0}, "on_each_pair's_order": {"agree": 3, "disagree": 0, "too_close_to_tell": 3}, "mean_difference": -0.325, "mean_absolute_difference_as_percent_of_the_mean_size": 0.5, "mean_absolute_difference_in_changes_between_members_as_percent_of_their_mean_size": 35.1}, "LDA against r²SCAN+rVV10": {"on_each_member's_sign": {"agree": 4, "disagree": 0}, "on_each_pair's_order": {"agree": 4, "disagree": 0, "too_close_to_tell": 2}, "mean_difference": -0.75, "mean_absolute_difference_as_percent_of_the_mean_size": 1.1, "mean_absolute_difference_in_changes_between_members_as_percent_of_their_mean_size": 27.0}}}]}